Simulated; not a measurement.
{"series": "Core levels after a step on α-cristobalite SiO₂(101) with 4.9 single silanols per nm²: MMe₃ binds at O–H and loses Me as CH₄", "what_changes": "the central atom M", "about": "These values are gathered from the members' own records, and the series may have further members that aren't given here. A pair of members is compared in the methods that have both. The methods disagree on it if two put it in opposite orders, each by more than any stated margin, and it's otherwise too close to tell if one is within that margin. Signs are counted likewise. A percentage is null where the mean size is within the margin. Agreement between methods doesn't show that they're right.", "quantities": [{"quantity": "C 1s binding energy from the clean face's vacuum level, in eV", "methods_and_checks": ["Plane-wave PAW DFT in VASP 6.6.1, as the difference of total energies with and without a core hole, corrected on a surface for the hole's periodic images. Each functional takes the same structure, which r²SCAN+rVV10 in our DFT code relaxed, mostly from a learned potential's proposal. Each element's binding energies are tied to one measured line, so the functionals' agreement on their size shows little, and it's their changes between members that test them. The runs have a frozen core, and on our test molecules r²SCAN's 2p shifts of Al, Si, P and S were on average 6 to 7% larger than all-electron PySCF's, by up to 0.6 eV, and some metals' were off by as large a share or more. A small shift whose initial- and final-state parts nearly cancel can be off by a larger one. A member with unlike atoms of an element gives the sort that its note names. Unless the quantity names an element, that atom can be of another element from one member to the next, as the one that binds comes first. Outside metals each face has its own zero, its vacuum level, so a change of binding energy between faces includes that of their potentials, and spectra wouldn't show it as it stands. Members can differ in their site and coverage, and their own records have the known errors."], "members": [{"member": "Ga", "note": "1s of C in C2H6Ga, bonded to 3 H and Ga; its sort is unchecked against measurements", "r²SCAN": 289.25, "HSE06": 289.27, "PBEsol": 289.31}, {"member": "In", "note": "1s of C in C2H6In, bonded to 3 H and In; its sort is unchecked against measurements", "r²SCAN": 289.33, "HSE06": 289.38, "PBEsol": 289.43}], "agreement": {"margin": 0.1, "all methods": {"on_each_member's_sign": {"agree": 2, "disagree": 0}, "on_each_pair's_order": {"agree": 0, "disagree": 0, "too_close_to_tell": 1}}, "HSE06 against r²SCAN": {"on_each_member's_sign": {"agree": 2, "disagree": 0}, "on_each_pair's_order": {"agree": 0, "disagree": 0, "too_close_to_tell": 1}, "mean_difference": 0.035, "mean_absolute_difference_as_percent_of_the_mean_size": 0.0, "mean_absolute_difference_in_changes_between_members_as_percent_of_their_mean_size": null}, "PBEsol against r²SCAN": {"on_each_member's_sign": {"agree": 2, "disagree": 0}, "on_each_pair's_order": {"agree": 0, "disagree": 0, "too_close_to_tell": 1}, "mean_difference": 0.08, "mean_absolute_difference_as_percent_of_the_mean_size": 0.0, "mean_absolute_difference_in_changes_between_members_as_percent_of_their_mean_size": null}}}, {"quantity": "shift from the substrate's own line, of a surface atom that the species has changed, in eV", "methods_and_checks": ["Plane-wave PAW DFT in VASP 6.6.1, as the difference of total energies with and without a core hole, corrected on a surface for the hole's periodic images. Each functional takes the same structure, which r²SCAN+rVV10 in our DFT code relaxed, mostly from a learned potential's proposal. Each element's binding energies are tied to one measured line, so the functionals' agreement on their size shows little, and it's their changes between members that test them. The runs have a frozen core, and on our test molecules r²SCAN's 2p shifts of Al, Si, P and S were on average 6 to 7% larger than all-electron PySCF's, by up to 0.6 eV, and some metals' were off by as large a share or more. A small shift whose initial- and final-state parts nearly cancel can be off by a larger one. A member with unlike atoms of an element gives the sort that its note names. Unless the quantity names an element, that atom can be of another element from one member to the next, as the one that binds comes first. Outside metals each face has its own zero, its vacuum level, so a change of binding energy between faces includes that of their potentials, and spectra wouldn't show it as it stands. Members can differ in their site and coverage, and their own records have the known errors."], "members": [{"member": "Ga", "note": "1s of surface O bonded to Si, and to Ga of the species; its sort is unchecked against measurements", "r²SCAN": -1.58, "HSE06": -1.59, "PBEsol": -1.49}, {"member": "In", "note": "1s of surface O bonded to Si, and to In of the species; its sort is unchecked against measurements", "r²SCAN": -1.9, "HSE06": -1.92, "PBEsol": -1.8}], "agreement": {"margin": 0.1, "all methods": {"on_each_member's_sign": {"agree": 2, "disagree": 0}, "on_each_pair's_order": {"agree": 1, "disagree": 0}}, "HSE06 against r²SCAN": {"on_each_member's_sign": {"agree": 2, "disagree": 0}, "on_each_pair's_order": {"agree": 1, "disagree": 0}, "mean_difference": -0.015, "mean_absolute_difference_as_percent_of_the_mean_size": 0.9, "mean_absolute_difference_in_changes_between_members_as_percent_of_their_mean_size": 3.1}, "PBEsol against r²SCAN": {"on_each_member's_sign": {"agree": 2, "disagree": 0}, "on_each_pair's_order": {"agree": 1, "disagree": 0}, "mean_difference": 0.095, "mean_absolute_difference_as_percent_of_the_mean_size": 5.5, "mean_absolute_difference_in_changes_between_members_as_percent_of_their_mean_size": 3.1}}}]}